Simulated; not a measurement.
{"formula": "SrAlON", "space_group": "Pca2_1", "property": "lattice thermal conductivity", "of": {"temperature_K": 300}, "method": {"name": "the phonons' Boltzmann equation with three-phonon, four-phonon and isotope scattering, and wave-like tunnelling between branches, on forces from r²SCAN", "program": "The DFT code, phono3py 4.13 and FourPhonon 1.3, with our own scripts for the force constants", "known_error": "In our test of r²SCAN near 300 K on 44 crystals that are bonded in three dimensions, it lay typically 13% above single crystals' measured values and 50% above polycrystals', and one in ten was off by a factor of 2."}, "notes": ["The crystal is taken as perfectly ordered, and any mixing of its elements on one kind of site, as in a solid solution, would usually lower the conductivity, and greatly if their masses differ widely.", "The conductivity is a mean over directions, for the perfect lattice as it is at 0 K, whether or not that survives to this temperature.", "The force constants were fitted to the forces in 86 randomly displaced supercells, with Born charges found by perturbation theory with r²SCAN.", "The strongest bonds set the cubic forces' share, which says little of a loosely held atom.", "The carriers' medians are weighted by the heat that each mode carries, and that of the free path needn't be the product of the other two. These medians follow whichever modes still carry the heat, so more scattering can raise them.", "Branches are counted from the lowest at each wavevector.", "The phonons' mesh has 441 wavevectors, and a listed mode's share of the heat is that of all its equivalent wavevectors together. The modes nearest Γ also stand for the longer waves that the mesh misses, so their shares, and those of the lowest frequencies, depend on the mesh.", "Tunnelling between branches is in the conductivity, and is left out of the shares of the heat and of the medians.", "Wavevectors q are in the reciprocal axes of the conventional cell.", "The remaining notes are on the crystal's structure and ground state.", "The gap in r²SCAN is typically 20 to 30% too narrow, by our tests."], "values": {"conductivity_W_per_m_K": 3.6, "conductivity_by_axis_W_per_m_K": {"a": 3.5, "b": 2.7, "c": 4.7}, "isotopically_pure_conductivity_W_per_m_K": 3.7, "conductivity_in_100_nm_grains_W_per_m_K": 2.8, "conductivity_by_axis_within_one_100_nm_grain_W_per_m_K": {"a": 2.9, "b": 2.0, "c": 3.6}, "frequency_below_which_heat_is_carried_in_100_nm_grains_cm-1": {"50%": 89, "90%": 478}, "percent_of_heat_by_the_lowest_three_branches_in_100_nm_grains": 46, "lattice_thermal_diffusivity_mm2_per_s": 1.7, "isochoric_heat_capacity_MJ_per_m3_K": 2.17, "heat_carriers": {"median_free_path_nm": 9.5, "median_speed_km_per_s": 2.9, "median_lifetime_ps": 3.9, "percent_of_heat_capacity_that_carries_half_the_heat": 1.9}, "frequency_below_which_heat_is_carried_cm-1": {"50%": 60, "90%": 446}, "percent_of_heat_by_frequency_cm-1": {"0 to 100": 63, "100 to 200": 8, "200 to 300": 3, "300 to 400": 10, "400 to 500": 10, "500 to 600": 4, "over 600": 2}, "percent_of_heat_by_branch": {"1": 21, "2": 26, "3": 11, "4": 4, "5": 2, "6": 1, "7 to 48": 35}, "modes_that_carry_the_most_heat": [{"branch": 2, "at": "q = (0, 0, 1/9)", "equivalent_wavevectors": 2, "frequency_cm-1": 24, "speed_km_per_s": 3.3, "lifetime_ps": 87, "percent_of_heat": 4.3}, {"branch": 2, "at": "q = (0, 1/7, 0)", "equivalent_wavevectors": 2, "frequency_cm-1": 21, "speed_km_per_s": 3.2, "lifetime_ps": 96, "percent_of_heat": 4.0}, {"branch": 2, "at": "q = (1/7, 0, 0)", "equivalent_wavevectors": 2, "frequency_cm-1": 31, "speed_km_per_s": 3.3, "lifetime_ps": 54, "percent_of_heat": 3.4}, {"branch": 2, "at": "q = (1/7, 1/7, 0)", "equivalent_wavevectors": 4, "frequency_cm-1": 38, "speed_km_per_s": 3.5, "lifetime_ps": 32, "percent_of_heat": 3.2}, {"branch": 1, "at": "q = (0, 0, 1/9)", "equivalent_wavevectors": 2, "frequency_cm-1": 24, "speed_km_per_s": 3.3, "lifetime_ps": 62, "percent_of_heat": 3.0}, {"branch": 1, "at": "q = (0, 1/7, 1/9)", "equivalent_wavevectors": 4, "frequency_cm-1": 32, "speed_km_per_s": 3.3, "lifetime_ps": 29, "percent_of_heat": 2.4}, {"branch": 3, "at": "q = (0, 1/7, 0)", "equivalent_wavevectors": 2, "frequency_cm-1": 40, "speed_km_per_s": 6.1, "lifetime_ps": 14, "percent_of_heat": 2.1}, {"branch": 3, "at": "q = (0, 1/7, 1/9)", "equivalent_wavevectors": 4, "frequency_cm-1": 60, "speed_km_per_s": 5.6, "lifetime_ps": 8.4, "percent_of_heat": 2.0}], "heat_capacity_weighted_anharmonic_linewidth_percent_of_frequency": 2.9, "cubic_forces_at_classical_thermal_displacements_percent_of_harmonic": 15, "four_phonon_percent_of_heat_carrying_phonons_scattering": 9, "tunnelling_percent_of_conductivity": 11}, "structure": {"cell": {"a": 5.831, "b": 7.338, "c": 5.32}, "sites": [["Sr", "4a", 0.0543, 0.1718, 0], ["Al", "4a", 0.086, 0.593, 0.0047], ["O", "4a", 0.0012, 0.1638, 0.4882], ["N", "4a", 0.1367, 0.5443, 0.3428]], "relaxed_in": "r²SCAN", "starting_structure": "a calculated one from the Open Quantum Materials Database"}, "ground_state": {"method": "r²SCAN", "program": "dft", "energy_above_hull_meV_per_atom": 89, "magnetic_order": "none"}, "notes_on_the_results": {"notes": ["The conductivity would be 10% higher without four-phonon scattering, and unchanged in the relaxation-time approximation.", "Our own correction for the longest sound waves, which phono3py's mesh samples poorly, gives 12% of the conductivity.", "The grains' walls are taken to scatter every phonon. The conductivity in grains includes 0.40 W/(m K) of tunnelling, which was calculated again with the walls' scattering added to the modes' widths. The values by axis within one grain include tunnelling.", "Tunnelling isn't calculated again for the mean values without four-phonon scattering and with one isotope of each element, but is held at 0.40 W/(m K).", "By the fitted force constants, the lowest optical mode at Γ is 66 cm⁻¹, moving the atoms mostly along b, with 69% of its kinetic energy on Sr, 13% on N and 11% on Al; and the lowest mode of the waves that double the cell, at q = (1/2, 0, 0), is 26 cm⁻¹, with 81% of its kinetic energy on Sr and 14% on O. Under 40 cm⁻¹ the fit can be off by tens of cm⁻¹, and can hide a weak instability. A mode can be low because its atoms are heavy, so these shares needn't show which atom is held most loosely.", "A separate calculation of its harmonic spectrum, by frozen waves, found no imaginary mode at its own wavevectors."]}, "run_times": {"this_property": ["Drawing of randomly displaced supercells: 2 s on 4 vCPUs (AMD EPYC).", "r²SCAN single point, 60 runs: from 6 s (80 atoms, 3 k-points) to 29 s (80 atoms, 6 k-points) on 16 vCPUs (Intel Xeon), summing to 15 min.", "r²SCAN single point, 30 runs: from 9 s (48 atoms, 6 k-points) to 36 s (48 atoms, 2×2×2 k-mesh) on 4 vCPUs, summing to 11 min.", "r²SCAN DFPT permittivity and Born charges with their ground state (16 atoms, 72 k-points, further k-points of its own for the field's response): 17 s on 16 vCPUs (Intel Xeon).", "phono3py and FourPhonon, phonon Boltzmann transport with three-phonon scattering and randomly sampled four-phonon processes, after a fit of force constants to given forces (16 atoms, 441 three-phonon q-points): 3.6 min on 16 vCPUs (AMD EPYC).", "Together these used 5.7 vCPU-hours."]}}